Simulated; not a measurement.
{"material": "amorphous In₂O₃", "defect": "interstitial H", "method": "These results are calculated by density functional theory, in the hybrid HSE06 unless a key names another functional. The film is modelled by 6 periodic cells, with no surface, which were chosen from 8 for a low energy and a wide gap. First the learned potential PET-MAD-S 1.6 quenched them from the melt at about 60 K/ps, with springs to keep hot anions from pairing. r²SCAN then aged each by keeping whichever of over 100 local disturbances lowered it, and r²SCAN+rVV10 relaxed it to zero stress. Plain r²SCAN then relaxed its atoms once more. Each site is a random hollow of a cell. The film only relaxes about the defect, and isn't melted or annealed with it, so an impurity that was there during growth may be bonded otherwise. The search can move the defect by a bond or more, and to another place at each charge. Our plane-wave PAW DFT code relaxed each charge at fixed volume and spin, first in r²SCAN (500 eV) from distorted starts and from the neighbouring charges' structures, and then in HSE06 (450 eV) from the best of those, at the k-point (¼, ¼, ¼), with Γ too for the band edges. Spin–orbit coupling and zero-point motion are left out. Charged cells have Kumagai and Oba's correction, and vertical levels that of Gake et al., both in our own code, with the film's dielectric constants from perturbation theory in r²SCAN, at Γ in one to three of its cells.", "known_error": "In our tests, mostly on vacancies, H and main-group guests in oxides and nitrides, a site's thermodynamic level in HSE06 moved by 0.05 eV in VASP at the same structures (root mean square), by 0.2 in a cell four times as large, and by 0.2 with 60% more starts, which moved a mean of six sites by 0.1. Most hardly moved, and a few by 1 eV or more. Those starts moved HSE06's vertical levels by 0.4 eV, and formation energies in both HSE06 and r²SCAN by 0.2, apart from two sites in Si₃N₄. Where we compared them, HSE06's gaps of such cells lay from about 1.5 eV under measured ones (SiO₂ and AlN) to about 1 over (Nb₂O₅), so whether a level near an edge is in a real film's gap isn't settled.", "check_against_measurements": "In HSE06, eleven vertical levels in amorphous oxides were 0.9 eV from measured absorption, photoemission and detrapping energies (root mean square), which misses our bar of 0.6, though an absorption also has the attraction that these leave out. The error in a change was 1.2 eV, against 2.1 for predicting none. HSE06's thermodynamic levels in two silicate glasses failed against redox potentials in melts: under 80% of pairs were in order, and changes were worse than predicting none. A melt compensates each charge and these cells don't, and the errors follow the defect's charge, by about 1 eV for each unit.", "definitions": "A level is the Fermi level at which two relaxed charges are equal in energy, whatever barrier lies between them. A vertical level keeps the atoms of its first charge, and has no attraction between electron and hole. Each method's edges are its own highest filled and lowest empty levels of the same cell with nothing added. They can be tail states, and they and the film's own traps can lie on the miscoordinated atoms that a fast quench leaves. U is the level at which a charge gains an electron less that at which it loses one. It is given only at sites where every carrier is on or beside the defect, so its mean needn't be the difference of the mean levels. A carrier counts as spread if under about half of it lies in a sphere of 15 atoms' volume. So small a cell can't hold a shallow, hydrogen-like state. A state with no unpaired electron is spin-restricted. Each method has its own state of each charge, which is the lowest that it found, except that one with a spread carrier has to be 0.7 eV lower to count, and one with a carrier trapped elsewhere 0.5 eV. Charges that weren't tried can be lower, as the film itself can trap further carriers. A bond is any contact within 0.45 Å of the covalent radii's sum that no third atom bridges at over 80°. Formation energies have the Fermi level at the method's own valence edge, and exchange atoms with H₂ molecules. They leave out what the glass itself gained, where undoing the defect shows a gain. An atom's spin or share is that in its Voronoi cell.", "charges_tried": ["+1", "0", "−1"], "site": "1 of 6", "place_angstrom": [6.95, 3.24, 2.17], "the_host_cells_atoms_by_number_of_bonds_in_r2scan": {"In": {"5": 13, "6": 28, "7": 1}, "O": {"3": 12, "4": 51}}, "structure_before_relaxing_made_from_the_r2scan_host": {"lattice_angstrom": [[11.032, 0.12, -0.12], [0.121, 11.403, -0.137], [-0.122, -0.139, 10.785]], "positions_angstrom": {"In1": [1.84, 6.7, 9.29], "In2": [9.65, 4.87, 6.31], "In3": [7.88, 2.33, 7.94], "In4": [6.54, 10.0, 7.52], "In5": [6.27, 4.1, 5.9], "In6": [9.14, 10.82, 5.7], "In7": [10.49, 5.0, 2.98], "In8": [1.48, 9.78, 8.03], "In9": [4.71, 3.44, 9.56], "In10": [9.07, 2.32, 4.21], "In11": [7.63, 8.54, 10.56], "In12": [1.3, 7.07, 5.53], "In13": [3.9, 9.38, 10.35], "In14": [7.4, 5.58, 8.67], "In15": [5.98, 8.79, 2.44], "In16": [9.4, 11.39, 9.0], "In17": [10.43, 6.89, 0.0], "In18": [6.09, 0.4, -0.04], "In19": [8.51, 10.86, 2.52], "In20": [4.2, 5.75, 4.13], "In21": [5.63, 0.68, 4.68], "In22": [3.38, 11.33, 2.55], "In23": [8.11, 2.72, 0.98], "In24": [0.84, 10.87, 4.02], "In25": [10.73, 3.53, 9.24], "In26": [0.56, 1.65, 6.93], "In27": [2.47, 4.25, 6.71], "In28": [9.64, 7.98, 3.02], "In29": [0.61, 9.61, 0.47], "In30": [5.18, 3.11, 2.17], "In31": [4.46, 6.92, 7.6], "In32": [0.08, 1.75, 1.26], "In33": [7.37, 5.61, 2.56], "In34": [3.83, 9.44, 5.34], "In35": [2.07, 2.82, 3.87], "In36": [2.38, 7.63, 2.38], "In37": [2.73, 0.99, 10.05], "In38": [7.23, 7.51, 5.22], "In39": [3.84, 1.33, 7.13], "In40": [9.63, 8.28, 7.76], "In41": [2.28, 4.39, 0.65], "In42": [5.04, 6.34, 0.45], "O43": [11.32, 8.32, 9.04], "O44": [1.25, 2.34, 10.48], "O45": [8.19, 3.18, 5.94], "O46": [7.68, 1.35, 9.94], "O47": [2.03, 0.44, 7.96], "O48": [2.35, 4.81, 4.66], "O49": [10.49, 6.82, 6.45], "O50": [4.59, 5.3, 6.25], "O51": [3.22, 8.25, 8.75], "O52": [1.77, 9.74, 2.3], "O53": [2.76, 11.08, 4.61], "O54": [3.21, 3.07, 8.21], "O55": [5.43, 2.2, 6.05], "O56": [7.74, 0.29, 7.35], "O57": [4.25, 8.27, 1.21], "O58": [9.4, 1.28, 2.34], "O59": [3.17, 7.62, 4.33], "O60": [4.07, -0.02, 0.77], "O61": [2.27, 2.23, 5.83], "O62": [5.77, 9.8, 9.49], "O63": [5.76, 6.7, 9.25], "O64": [0.51, 6.91, 3.53], "O65": [2.31, 6.27, 7.27], "O66": [6.32, 3.76, 8.32], "O67": [4.71, 1.2, 9.24], "O68": [3.56, 5.47, -0.8], "O69": [9.75, 8.83, 0.98], "O70": [7.11, 10.25, 1.09], "O71": [8.75, 7.01, 9.4], "O72": [9.45, 6.16, 1.63], "O73": [8.15, 9.0, 6.35], "O74": [1.39, 7.55, 0.58], "O75": [6.29, 4.51, 0.84], "O76": [9.89, 3.36, 0.29], "O77": [3.86, 2.96, 0.55], "O78": [7.71, 0.51, 4.41], "O79": [5.44, 8.33, 6.4], "O80": [8.49, 3.82, 2.78], "O81": [10.48, 10.32, 7.35], "O82": [6.51, 1.6, 1.68], "O83": [0.45, 3.77, 7.38], "O84": [7.8, 9.0, 3.48], "O85": [1.85, 9.01, 6.16], "O86": [5.81, 4.33, 3.77], "O87": [10.61, 3.81, 4.65], "O88": [10.48, 0.92, 5.24], "O89": [7.49, 5.86, 6.55], "O90": [0.61, 5.17, 10.15], "O91": [10.02, 1.73, 8.23], "O92": [4.06, 1.83, 3.42], "O93": [5.01, 10.98, 6.34], "O94": [8.71, 6.36, 4.12], "O95": [8.34, 9.6, 8.96], "O96": [6.86, 7.3, 1.11], "O97": [2.03, 10.34, 10.03], "O98": [5.9, 6.99, 3.65], "O99": [10.11, 9.96, 3.85], "O100": [1.35, 1.07, 2.79], "O101": [1.04, 3.75, 2.24], "O102": [5.05, 10.3, 3.54], "O103": [3.52, 5.69, 2.01], "O104": [8.98, 4.29, 8.34], "O105": [10.66, 11.5, -0.05], "H106": [6.95, 3.24, 2.17]}}, "gap_in_hse06_ev": 2.2, "gap_in_r2scan_ev": 1.18, "levels": [{"charges": "+1/0", "above_valence_edge_in_hse06_ev": null, "below_conduction_edge_in_hse06_ev": null, "notes_on_hse06": ["Here there is no value, as a carrier is spread over the cell at charge 0."]}, {"charges": "0/−1", "above_valence_edge_in_hse06_ev": null, "below_conduction_edge_in_hse06_ev": null, "notes_on_hse06": ["Here there is no value, as a carrier is spread over the cell at charge 0 and −1."]}], "states_in_hse06": [{"charge": "+1", "unpaired_electrons": 0, "carriers": "on or beside the defect", "lowest_of_the_charges_tried_at_fermi_levels": "throughout the gap", "formation_energy_in_hse06_ev": -3.04, "formation_energy_in_r2scan_ev": -2.12, "correction_included_in_hse06_ev": 0.12, "bonds_of_the_added_H": "O at 0.99 Å", "other_minima": [{"uncorrected_energy_over_this_in_hse06_ev": 0.21, "unpaired_electrons": 0}], "unpaired_electrons_tried_in_either_method": [0], "starts": {"HSE06": 2, "r²SCAN": 13}, "largest_force_ev_per_angstrom": 0.031, "relaxed_positions_of_atoms_that_moved_over_0.15_angstrom": {"In7": [10.9, 5.18, 3.12], "In33": [7.51, 5.8, 2.44], "In35": [2.2, 2.74, 3.83], "O64": [0.56, 7.04, 3.6], "O72": [9.6, 6.0, 1.72], "O75": [6.34, 4.63, 0.96], "O80": [8.06, 3.71, 2.96], "O86": [5.72, 4.23, 3.85], "O87": [10.45, 3.92, 4.62], "H106": [7.18, 3.73, 3.41]}}, {"charge": "0", "unpaired_electrons": 1, "carriers": "some spread over the cell", "bonds_of_the_added_H": "O at 0.99 Å", "atoms_with_most_spin": [{"atom": "In9", "spin": 0.02, "from_the_added_atom_angstrom": 5.3, "bonds": "O at 2.02, O at 2.05, O at 2.11, O at 2.25, O at 2.29 Å"}], "unpaired_electrons_tried_in_either_method": [1], "starts": {"HSE06": 2, "r²SCAN": 14}, "largest_force_ev_per_angstrom": 0.017, "relaxed_positions_of_atoms_that_moved_over_0.15_angstrom": {"In7": [10.92, 5.18, 3.13], "In33": [7.52, 5.79, 2.44], "In35": [2.21, 2.74, 3.83], "O64": [0.56, 7.05, 3.59], "O72": [9.6, 6.0, 1.73], "O75": [6.35, 4.61, 0.95], "O80": [8.06, 3.72, 2.96], "O86": [5.71, 4.22, 3.85], "O87": [10.45, 3.92, 4.62], "H106": [7.17, 3.72, 3.41]}}, {"charge": "−1", "unpaired_electrons": 0, "carriers": "some spread over the cell", "bonds_of_the_added_H": "O at 0.99 Å", "unpaired_electrons_tried_in_either_method": [0], "starts": {"HSE06": 1, "r²SCAN": 12}, "largest_force_ev_per_angstrom": 0.013, "relaxed_positions_of_atoms_that_moved_over_0.15_angstrom": {"In7": [10.96, 5.19, 3.14], "In33": [7.53, 5.79, 2.45], "In35": [2.22, 2.73, 3.82], "O64": [0.57, 7.06, 3.59], "O72": [9.61, 5.99, 1.75], "O75": [6.37, 4.6, 0.95], "O80": [8.05, 3.72, 2.98], "O86": [5.71, 4.21, 3.85], "O87": [10.45, 3.92, 4.62], "H106": [7.16, 3.72, 3.42]}}]}